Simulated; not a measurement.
{"title": "A matched pair for the selective deposition of HfO₂: HfCp(NMe₂)₃, with SiMe₂(nOct)(NMe₂) as the inhibitor, on Ru(0001) and on HfO₂", "precursor": "HfCp(NMe₂)₃ [(cyclopentadienyl)tris(dimethylamido)hafnium]", "inhibitor": "SiMe₂(nOct)(NMe₂) [(dimethylamino)dimethyl(octyl)silane]", "co-reactant": "H₂O [water]", "series": ["Selective deposition: HfCp(NMe₂)₃ [(cyclopentadienyl)tris(dimethylamido)hafnium], after each inhibitor, on two surfaces. The first is bare Ru(0001), and the second is amorphous HfO₂ with 6.7 OH per nm²"], "method": "Plane-wave PAW DFT, on periodic slabs. Learned potentials quenched any glass and proposed the poses and paths, and r²SCAN+rVV10 refined the lowest, so it gives the structures, bond lengths and charges. The other functionals' energies are single points on those structures, with hybrids only where the slab has a gap. A lower pose or path may exist, and only a few sorts of first reaction were searched. On a layer those were up to three sorts at what is left of the surface, and one attack on the inhibitor.", "known_errors": "Such calculations failed our test of whether they predict a measured selectivity. A kinetic rule, which we fixed beforehand, turned their energies into a call of growth on one surface, on the other, or with no selectivity. It was right for 22 of 50 published cases (44%), where always saying “no selectivity” is right for 25. Of the 25 selective cases it got 6 and had 3 backwards, and it called 9 of the other 25 selective. Where all the functionals agreed it was right for 19 of 38. On 24 further cases it got 11, as does that same guess. This tests the slabs, the energies and that rule together, and says nothing of any one energy's accuracy. The simpler comparisons of rates that are given here weren't tested themselves, and neither they nor the methods' agreement should be read as a forecast of whether or where a film grows. Each surface is one small, ideal patch, which is taken to stay as it is. A rate is that of the most reactive site that was found, however scarce, so a face with few such sites can seem as reactive as one with many. Steps, grain boundaries, dirt, later reactions, the precursor's decomposition in the gas and the growth of nuclei are left out, so a ratio of first steps' rates isn't a film's selectivity. This method's transition states missed our check against measurements: r²SCAN+rVV10 put 18 of 19, mostly of small molecules on silicon and metals, lower against the gas than experiments do, and was off by 0.38 eV on average (76% of their mean size, or 3.7 decades in a rate at 250 °C), and rev-vdW-DF2 by 0.30 eV (59%). A second check judged r²SCAN+rVV10's mean errors by pass marks that we fixed beforehand. Its measurements are mostly of small molecules, and its desorptions mostly of weakly bound ones, near 200 K. The 55 free-energy barriers to desorption from metals were 22% off, mostly too high, which passes, but is no better than guessing one value for all (rev-vdW-DF2 was 30% off, mostly too low, and misses). Without Au and Ag r²SCAN+rVV10's error is 32%, which would miss. The 31 on bare oxides and graphite were 18% off, which passes (rev-vdW-DF2 was 29% off, and misses). The 20 prefactors of desorption were 1.5 decades off, mostly too high, which only just passes, but is no better than guessing one value for all. The 16 free-energy barriers to a first reaction on metals were 26% off, mostly too low, which misses (rev-vdW-DF2 was 26% off, mostly too low, and misses). The 14 free-energy barriers to a layer's decomposition on metals were 51% off, mostly too high, which misses, and is no better than guessing one value for all (rev-vdW-DF2 was 50% off, and misses). The worst was four times too high, in a perfect layer that left its fragments no free site, and 3 more layers gave no value. The 10 chances that a precursor reacts at a collision were 4.2 decades off, too high in 8, which misses, and is no better than guessing one value for all (rev-vdW-DF2 was 4.0 decades off, too high in 8, and misses). About half of those references are our estimates from the dose that saturates a face, whereas the calculation is for its best site. The 12 chances that H₂ or CH₄ reacts at a collision with a metal were 1.6 decades off, too high in 12, which passes (rev-vdW-DF2 was 1.0 decades off, too high in 10, and passes). The 43 full layers' densities were 27% off, which misses. On metals the outcome was right for 42 of 43 molecules that react on heating, and 18 of 27 that leave whole, which misses. Another 5 of its slowest cases hadn't ended. No rate was checked for a precursor of Mo, Ru or Hf, on a native oxide, or for any precursor on a layer.", "definitions": "Energies are electronic ones, in eV, with no zero-point term. A binding energy, a top and a reaction energy count from the surface and the molecule apart, and are negative where they lie lower. A reaction's top is its highest saddle, or what stands in for one, and its products may lie higher still. Its barrier is that top above the whole molecule's bound state, as it's given. No barrier was searched between that state and the gas or a path's start, so the desorption barrier is taken as the binding's size. A reaction's values are those of the site where its path was followed, and its product may lie lower at another. A table of the fastest reaction's rates takes each method's own fastest at each temperature. But on a layer each reaction's way in from the gas was followed too, and gives the top where it's the harder step. A layer's loss counts from the intact layer, with any co-reactant apart. It's that of one of the better-held molecules, so a weaker one may go sooner, and the last ones later. A method that has no value for it is given r²SCAN+rVV10's in the fates. Those and the uptakes are a freshly dosed layer's, before any co-reactant. A star marks what is bound to the surface, and ·H a molecule or ligand that has taken up a hydrogen.", "rates": {"about": "Rates are by transition-state theory, from each named method's energies on r²SCAN+rVV10's structures, with a value for each temperature. The spread is the range of the methods' logarithms. rev-vdW-DF2 and optB88-vdW are close kin, so their agreement shows little. Gases are ideal, with their translation, rigid rotation, symmetry number and spin. Calculated vibrations are r²SCAN+rVV10's harmonic ones, of the whole molecule and of the surface's light atoms that it engages. A small imaginary one counts as real, and any under 50 cm⁻¹ is raised to that. Estimated vibrations come from a rule of ours, which turns a gas's rigid motions into soft vibrations and is fitted to calculated ones, so their prefactors are only typical ones. On 919 calculated states, most of them outside that fit, it misses the free energy's thermal part by 12% on average (about 13-fold in a rate at 280 °C), and by far more with bulky ligands, so it's shifted to match a like calculated state where there is one. For a bulky precursor that is bonded or reacting on an insulator's layer, that shift instead comes from fits of ours to how tightly its structure is held, made on about 4,000 calculated states. With each face left out in turn, they miss those states' thermal part by 5% on average (about threefold in a rate at 250 °C). They're less sure in the most crowded states, and at a top that is no saddle. On a conductor's layer the same fits are used, and are less sure, since they were made on insulators. They're corrected there by half of their mean miss on the clean face, for that precursor or else for others. Every site is taken to cover 0.2 nm², to match the calculated one, to ignore its neighbours and to trap each molecule that strikes it while it's empty. Desorption follows from that by detailed balance. “At once” marks a constant over kT/h, about 10¹³ s⁻¹, where this theory fails and no spread is given. A reaction's rate is how fast an unreacted site is converted for good, if that were its only reaction. A product can fall back until its by-product leaves, or until a further step uses it up, which is assumed to take a second. Only the time that a site spends unreacted is counted, so a rate can exceed that step's. A layer's group that leaves as a molecule counts as lost only once it's in the gas. An H atom that splits off an arriving molecule on a metal is assumed not to return. The rate includes the wait for a molecule, so it can't exceed the collisions, and methods that all reach that limit may still differ on the barrier. Tunnelling, other conformers and a weakly bound molecule's free gliding are left out, so the spread isn't the whole error. These are single steps on an ideal face, and not rates of growth.", "celsius": [150, 250, 350], "pressures_Pa": {"precursor": 10, "inhibitor": 100, "co-reactant": 100}}, "surfaces": {"Ru(0001)": {"is": "bare Ru(0001)", "work_function_eV": {"r²SCAN+rVV10": 5.15}}, "HfO₂": {"is": "amorphous HfO₂ with 6.7 OH per nm²", "note": "This is one patch of 1.2 nm² of one glass, whose sites differ from each other and from other patches'.", "slab's_band_edges_from_the_vacuum_eV": {"r²SCAN+rVV10": {"highest_filled": -5.69, "lowest_empty": -1.4}, "HSE06-D3(BJ)": {"highest_filled": -6.39, "lowest_empty": -1.07}}}}, "precursor_on_the_clean_surfaces": {"HfO₂": {"cell": "1.19 nm², 105 atoms before the gas, 1×1 k-points and 540 eV", "doubts": ["Some of these results are doubtful; see the notes after them."], "whole_molecule": {"held_by": "1 bond between its Hf and the face's O, 1 bond between its N and the face's Hf and 1 hydrogen bond between its N and the face's H", "shortest_distances_Å": {"its Hf to the face's O": 2.12, "its N to the face's Hf": 2.43, "its N to the face's H": 1.7}, "its_most_stretched_bond": "Hf–N, by 14%", "bader_charge_of_the_bound_molecule_e": 0.07, "binding_energy_eV": {"r²SCAN+rVV10": -1.75, "rev-vdW-DF2": -1.42, "optB88-vdW": -1.76, "HSE06-D3(BJ)": -1.78, "ωB97M-V": -1.88, "spread": "0.46 eV (26%)"}, "vibrations": "calculated"}, "fastest_reaction_by_r²SCAN+rVV10_at_250_C": {"equation": "O–H* + HfCp(NMe₂)₃ → O–Hf(C₅H₅)(NMe₂)₂* + HNMe₂", "doubts": ["Some of these results are doubtful; see the notes after them."], "sort": "exchange of its NMe₂ with the face's O–H", "lengths_at_its_top_Å": {"O–H, parting": 1.12, "H–N, forming": 1.45, "Hf–O, forming": 2.11}, "reaction_energy_with_the_by_product_in_the_gas_eV": {"r²SCAN+rVV10": -1.68, "rev-vdW-DF2": -1.4, "optB88-vdW": -1.63, "HSE06-D3(BJ)": -1.87, "ωB97M-V": -1.83, "spread": "0.47 eV (28%)"}, "the_same_with_the_product_settled_to_a_lower_form_which_the_rates_do_not_use_eV": {"r²SCAN+rVV10": -1.89, "rev-vdW-DF2": -1.62, "optB88-vdW": -1.85, "HSE06-D3(BJ)": -2.09, "ωB97M-V": -2.02, "spread": "0.47 eV (25%)"}, "desorption_barrier_of_the_by_product_eV": {"r²SCAN+rVV10": 0.79, "rev-vdW-DF2": 0.63, "optB88-vdW": 0.79, "HSE06-D3(BJ)": 0.6, "ωB97M-V": 0.87, "spread": "0.27 eV (34%)"}, "vibrations": "calculated", "log10_prefactor_per_second_at_250_C": 12.5, "notes_on_the_results": {"doubts": ["Another proposed path, which might be lower, came to nothing in DFT."]}}, "other_reactions": [{"equation": "HfCp(NMe₂)₃ → Hf(C₅H₅)(NMe₂)₂* + NMe₂*", "doubts": ["Some of these results are doubtful; see the notes after them."], "notes_on_the_results": {"doubts": ["No barrier was found.", "At 250 °C its product mostly falls back.", "On its path the molecule comes near its periodic image, so the values include that contact.", "Its reaction energy is that of a lower form of the product, to which no way was calculated."]}}, {"equation": "O–H* + HfCp(NMe₂)₃ → O–Hf(NMe₂)₃* + CpH", "doubts": ["Some of these results are doubtful; see the notes after them."], "r²SCAN+rVV10": {"reaction_energy_with_the_by_product_in_the_gas_eV": -0.36, "the_same_with_the_product_settled_to_a_lower_form_which_the_rates_do_not_use_eV": -1.19}, "notes_on_the_results": {"doubts": ["On its path the molecule comes near its periodic image, so the values include that contact."]}}], "notes_on_the_results": {"doubts": ["The face has rearranged under the bound molecule, in that 1 of its Hf–O bonds parted. The binding includes that, and no barrier to it was searched for."]}}}, "inhibitor_on_the_clean_surfaces": {"Ru(0001)": {"cell": "1.57 nm², 100 atoms before the gas, 3×3 k-points and 510 eV", "doubts": ["Some of these results are doubtful; see the notes after them."], "whole_molecule": {"held_by": "1 bond between its N and the face's Ru", "shortest_distances_Å": {"its N to the face's Ru": 2.34}, "its_most_stretched_bond": "Si–N, by 5%", "bader_charge_of_the_bound_molecule_e": -0.01, "binding_energy_eV": {"r²SCAN+rVV10": -2.42, "rev-vdW-DF2": -1.87, "optB88-vdW": -2.05, "spread": "0.55 eV (23%)"}, "vibrations": "calculated", "desorption": {"log10_prefactor_per_second_at_250_C": 21.5, "log10_rate_constant_per_second": {"r²SCAN+rVV10": [-8.2, -2.5, 1.4], "rev-vdW-DF2": [-1.7, 2.8, 5.8], "optB88-vdW": [-3.8, 1.0, 4.3], "spread": [6.5, 5.3, 4.4]}}}, "fastest_reaction_by_r²SCAN+rVV10_at_250_C": {"equation": "SiMe₂(nOct)(NMe₂) → C₁₂H₂₈NSi* + H*, by C–H scission", "doubts": ["Some of these results are doubtful; see the notes after them."], "sort": "scission of one of its C–H bonds", "lengths_at_its_top_Å": {"C–H, parting": 1.45}, "bader_charge_of_the_gas's_atoms_at_its_end_e": -0.63, "vibrations": "calculated", "log10_prefactor_per_second_at_250_C": 12.2, "notes_on_the_results": {"doubts": ["On its path the molecule comes near its periodic image, so the values include that contact.", "Its reaction energy is that of a lower form of the product, to which no way was calculated."]}}, "other_reactions": [{"equation": "SiMe₂(nOct)(NMe₂) → SiMe₂(nOct)* + NMe₂*", "doubts": ["Some of these results are doubtful; see the notes after them."], "notes_on_the_results": {"doubts": ["No path was found.", "On its path the molecule comes near its periodic image, so the values include that contact.", "Its reaction energy is that of a lower form of the product, to which no way was calculated."]}}], "notes_on_the_results": {"doubts": ["The bound molecule comes within 2.7 Å of its periodic image, so its energy includes that contact."]}}, "HfO₂": {"doubts": ["Some of these results are doubtful; see the notes after them."], "whole_molecule": {"held_by": "1 hydrogen bond between its N and the face's H", "shortest_distances_Å": {"its N to the face's H": 1.68}, "bader_charge_of_the_bound_molecule_e": 0.05, "binding_energy_eV": {"r²SCAN+rVV10": -1.77, "rev-vdW-DF2": -1.54, "optB88-vdW": -2.05, "HSE06-D3(BJ)": -2.14, "ωB97M-V": -1.87, "spread": "0.60 eV (34%)"}, "vibrations": "calculated", "desorption": {"log10_prefactor_per_second_at_250_C": 20.3, "log10_rate_constant_per_second": {"r²SCAN+rVV10": [0.0, 3.9, 6.5], "rev-vdW-DF2": [2.6, 6.0, 8.3], "optB88-vdW": [-3.4, 1.1, 4.2], "HSE06-D3(BJ)": [-4.4, 0.3, 3.5], "ωB97M-V": [-1.3, 2.9, 5.7], "spread": [7.0, 5.7, 4.8]}}}, "fastest_reaction_by_r²SCAN+rVV10_at_250_C": {"equation": "O–H* + SiMe₂(nOct)(NMe₂) → O–SiMe₂(nOct)* + HNMe₂", "doubts": ["Its top is the highest structure on the lowest way through all that DFT's search calculated, and may be no true saddle.", "Some of these results are doubtful; see the notes after them."], "sort": "exchange of its NMe₂ with the face's O–H", "lengths_at_its_top_Å": {"O–H, parting": 2.19, "H–N, forming": 1.02, "Si–O, forming": 1.87}, "desorption_barrier_of_the_by_product_eV": {"r²SCAN+rVV10": 0.28, "rev-vdW-DF2": 0.24, "optB88-vdW": 0.32, "HSE06-D3(BJ)": 0.29, "ωB97M-V": 0.27, "spread": "0.08 eV (29%)"}, "vibrations": "calculated", "log10_prefactor_per_second_at_250_C": 10.9, "notes_on_the_results": {"doubts": ["An approximate top stands in for its transition state, so its rate is rough."]}}, "other_reactions": [{"equation": "SiMe₂(nOct)(NMe₂) → SiMe₂(nOct)* + NMe₂*", "r²SCAN+rVV10": {"reaction_energy_eV": -1.06}, "notes_on_the_results": {"doubts": ["At 250 °C its product mostly falls back."]}}], "notes_on_the_results": {"doubts": ["The face has rearranged under the bound molecule, in that 1 of its Hf–O bonds parted. The binding includes that, and no barrier to it was searched for."]}}}, "inhibitor_layers": {"Ru(0001)": {"form": "a layer of SiC₁₂H₂₈N from SiMe₂(nOct)(NMe₂), held by C–Ru and N–Ru bonds (SiMe₂(nOct)(NMe₂) → SiC₁₂H₂₈N* + ½ H₂)", "molecules_in_the_cell": 3, "molecules_per_nm2": 1.9, "height_Å": 9.3, "bonds_to_the_face": {"C–Ru": {"for_each_molecule": 3.0, "mean_Å": 2.22}, "N–Ru": {"for_each_molecule": 1.0, "mean_Å": 2.31}, "Si–Ru": {"for_each_molecule": 0.3, "mean_Å": 2.39}}, "share_of_the_face_hidden_from_above": 0.95, "widest_opening_from_above_Å": 1.7, "widest_opening_with_one_missing_Å": 2.0, "energy_of_adding_the_first_eV": {"r²SCAN+rVV10": -2.52, "rev-vdW-DF2": -2.01, "optB88-vdW": -2.1, "spread": "0.51 eV (20%)"}, "loss_by_heat": {"doubts": ["Only the scission of one of each molecule's Si–C bonds was searched. Its other bonds may part far sooner.", "Some of these results are doubtful; see the notes after them."], "vibrations": "calculated and estimated", "log10_rate_of_crossing_its_top_per_molecule_per_second": {"r²SCAN+rVV10": [9.7, 10.3, 10.8], "rev-vdW-DF2": [10.0, 10.6, 11.0], "optB88-vdW": [8.9, 9.7, 10.3], "spread": [1.1, 0.9, 0.7]}, "notes_on_the_results": {"doubts": ["By r²SCAN+rVV10 at 250 °C its product mostly falls back, so its rate of crossing is an upper limit on its decomposing by this path.", "In C₁₂H₂₈NSi* → CH₂* + C₁₁H₂₆NSi* nothing was followed to the gas. Its products lie where the path ended, which may be far above their lowest places. So the molecule may decompose nearly as fast as it crosses that top.", "Of the layer's molecules, 1 broke further as it was packed. Only the others were tried, and the best held of those where the better-held half has none."]}}, "loss_by_H₂O": {"doubts": ["Some of these results are doubtful; see the notes after them."], "vibrations": "calculated", "notes_on_the_results": {"doubts": ["Its path passes through a minimum at -0.95 eV in r²SCAN+rVV10, and its rate includes the wait there, with another state's vibrations standing in for that minimum's.", "A stretch of its way has no located saddle, and a higher one may lie there.", "On its path the molecule comes near its periodic image, so the values include that contact.", "The layer is crowded, in that its weakest molecule gains up to 1.3 eV less than a lone one in r²SCAN+rVV10. Any one molecule's loss can relieve that, so a fast loss may only thin the layer.", "Of the layer's molecules, 1 broke further as it was packed. Only the others were tried, and the best held of those where the better-held half has none."]}}, "notes_on_the_results": {"doubts": ["In the layer with a hole other bonds changed as DFT relaxed it (1 Si–C parted), which its energy includes."]}}, "HfO₂": {"height_Å": 8.9, "bonds_to_the_face": {"Si–O": {"for_each_molecule": 1.0, "mean_Å": 1.66}}, "share_of_the_face_hidden_from_above": 0.96, "widest_opening_from_above_Å": 1.6, "widest_opening_with_one_missing_Å": 1.9, "face's_protons_left_in_the_cell": {"O–H": 5}, "energy_of_adding_the_first_eV": {"r²SCAN+rVV10": -1.78, "rev-vdW-DF2": -1.55, "optB88-vdW": -1.95, "HSE06-D3(BJ)": -2.04, "ωB97M-V": -1.89, "spread": "0.49 eV (28%)"}, "loss_by_heat": {"equation": "C₁₀H₂₃OSi* + H* → C₁₀H₂₄OSi", "doubts": ["Some of these results are doubtful; see the notes after them."], "reaction_energy_with_the_by_product_in_the_gas_eV": {"r²SCAN+rVV10": 1.83, "rev-vdW-DF2": 1.63, "optB88-vdW": 1.97, "HSE06-D3(BJ)": 1.77, "ωB97M-V": 1.92, "spread": "0.34 eV (19%)"}, "vibrations": "calculated", "log10_rate_per_molecule_per_second": {"r²SCAN+rVV10": [0.0], "rev-vdW-DF2": [1.1, 3.4, 5.0], "optB88-vdW": [-1.3, 2.8, 4.7], "HSE06-D3(BJ)": [0.0, 4.2], "ωB97M-V": [-1.1, 1.8, 3.6]}, "notes_on_the_results": {"doubts": ["The layer is crowded, in that its weakest molecule gains 0.8 eV less than a lone one in r²SCAN+rVV10. Any one molecule's loss can relieve that, so a fast loss may only thin the layer."]}}, "loss_by_H₂O": {"equation": "C₁₀H₂₃OSi* + H₂O → C₁₀H₂₄OSi + OH*", "doubts": ["Some of these results are doubtful; see the notes after them."], "vibrations": "calculated", "notes_on_the_results": {"doubts": ["A stretch of its way has no located saddle, and a higher one may lie there.", "The layer is crowded, in that its weakest molecule gains 0.8 eV less than a lone one in r²SCAN+rVV10. Any one molecule's loss can relieve that, so a fast loss may only thin the layer."]}}}}, "precursor_on_a_full_layer": {"HfO₂": {"note": "These take the layer as given, though r²SCAN+rVV10 doesn't show it to stay at 150 or 250 or 350 °C.", "cell": "1.19 nm², with 204 atoms in the slab and its layer, 1×1 k-points and a cutoff of 540 eV", "not_searched": ["The clean face's reaction O–H* + HfCp(NMe₂)₃ → O–Hf(NMe₂)₃* + CpH wasn't searched here.", "The clean face's reaction HfCp(NMe₂)₃ → Hf(C₅H₅)(NMe₂)₂* + NMe₂* wasn't searched here."], "whole_molecule": {"held_by": "no bond or hydrogen bond, going by distances", "shortest_distances_Å": {"its H to an inhibitor's H": 2.12}, "height_of_its_Hf_above_the_undisturbed_layer's_highest_heavy_atom_Å": -2.6, "bader_charge_of_the_bound_molecule_e": 0.0, "binding_energy_eV": {"r²SCAN+rVV10": -0.97, "rev-vdW-DF2": -0.94, "optB88-vdW": -1.4, "HSE06-D3(BJ)": -1.04, "ωB97M-V": -1.13, "spread": "0.46 eV (47%)"}, "vibrations": "estimated", "desorption": {"log10_prefactor_per_second_at_250_C": 19.1, "log10_rate_constant_per_second": {"r²SCAN+rVV10": [8.9, 10.8, 12.1], "rev-vdW-DF2": [9.2, 11.1, 12.4], "optB88-vdW": [3.7, 6.7, 8.7], "HSE06-D3(BJ)": [8.0, 10.1, 11.6], "ωB97M-V": [6.9, 9.3, 10.8], "spread": [5.5, 4.4, 3.7]}}}}}, "precursor_on_a_layer_with_one_molecule_missing": {"Ru(0001)": {"note": "These take the layer as given, though r²SCAN+rVV10 doesn't show it to stay at 150 or 250 or 350 °C.", "cell": "1.57 nm², with 184 atoms in the slab and its layer, 2×2 k-points and a cutoff of 510 eV", "doubts": ["Some of these results are doubtful; see the notes after them."], "whole_molecule": {"held_by": "no bond or hydrogen bond, going by distances", "shortest_distances_Å": {"its H to the face's Ru": 2.38}, "height_of_its_Hf_above_the_undisturbed_layer's_highest_heavy_atom_Å": 0.4, "bader_charge_of_the_bound_molecule_e": 0.0, "binding_energy_eV": {"r²SCAN+rVV10": -1.33, "rev-vdW-DF2": -1.12, "optB88-vdW": -1.37, "spread": "0.25 eV (19%)"}, "vibrations": "estimated", "desorption": {"log10_prefactor_per_second_at_250_C": 19.1, "log10_rate_constant_per_second": {"r²SCAN+rVV10": [3.3, 6.3, 8.4], "rev-vdW-DF2": [5.8, 8.3, 10.0], "optB88-vdW": [2.9, 6.0, 8.1], "spread": [2.9, 2.3, 1.9]}}}, "fastest_reaction_by_r²SCAN+rVV10_at_250_C": {"equation": "HfCp(NMe₂)₃ → C₁₁H₂₂HfN₃* + H*, by C–H scission", "doubts": ["Some of these results are doubtful; see the notes after them."], "sort": "scission of one of its C–H bonds", "lengths_at_its_top_Å": {"C–H, parting": 1.63}, "vibrations": "estimated", "log10_prefactor_per_second_at_250_C": 11.5, "notes_on_the_results": {"doubts": ["By r²SCAN+rVV10 at 250 °C its H could return within a second, so its rate holds only if that H is carried off.", "The search met a form of the layer that lies 0.23 eV below the one that it was given, and its energies count from that."]}}, "other_reactions": [{"equation": "HfCp(NMe₂)₃ → Hf(C₅H₅)(NMe₂)₂* + NMe₂*", "doubts": ["Some of these results are doubtful; see the notes after them."], "notes_on_the_results": {"doubts": ["At 250 °C its product mostly falls back.", "The search met a form of the layer that lies 0.23 eV below the one that it was given, and its energies count from that.", "The search moved inhibitors by up to 1.6 Å across the face, and the energies include that. No barrier to those moves was calculated, so the layer may block more than this shows."]}}], "notes_on_the_results": {"doubts": ["The search met a form of the layer that lies 0.23 eV below the one that it was given, and its energies count from that.", "The search moved inhibitors by up to 1.6 Å across the face, and the energies include that. No barrier to those moves was calculated, so the layer may block more than this shows."]}}, "HfO₂": {"note": "These take the layer as given, though r²SCAN+rVV10 doesn't show it to stay at 150 or 250 or 350 °C.", "cell": "1.19 nm², with 171 atoms in the slab and its layer, 1×1 k-points and a cutoff of 540 eV", "not_searched": ["The clean face's reaction O–H* + HfCp(NMe₂)₃ → O–Hf(NMe₂)₃* + CpH wasn't searched here.", "The clean face's reaction HfCp(NMe₂)₃ → Hf(C₅H₅)(NMe₂)₂* + NMe₂* wasn't searched here."], "whole_molecule": {"held_by": "no bond or hydrogen bond, going by distances", "shortest_distances_Å": {"its H to an inhibitor's H": 2.11}, "height_of_its_Hf_above_the_undisturbed_layer's_highest_heavy_atom_Å": 0.7, "bader_charge_of_the_bound_molecule_e": 0.02, "binding_energy_eV": {"r²SCAN+rVV10": -0.84, "rev-vdW-DF2": -0.77, "optB88-vdW": -1.16, "HSE06-D3(BJ)": -0.87, "ωB97M-V": -0.99, "spread": "0.39 eV (46%)"}, "vibrations": "estimated", "desorption": {"log10_prefactor_per_second_at_250_C": 19.1, "log10_rate_constant_per_second": {"r²SCAN+rVV10": [10.4, 12.1, "at once"], "rev-vdW-DF2": [11.3, 12.8, "at once"], "optB88-vdW": [6.6, 9.0, 10.6], "HSE06-D3(BJ)": [10.1, 11.8, 13.0], "ωB97M-V": [8.7, 10.7, 12.0], "spread": [4.7, 3.8, null]}}}, "fastest_reaction_by_r²SCAN+rVV10_at_250_C": {"equation": "O–H* + HfCp(NMe₂)₃ → O–Hf(C₅H₅)(NMe₂)₂* + HNMe₂, where the product has changes beyond this equation (1 more N–H bond formed with the surface's H)", "doubts": ["Some of these results are doubtful; see the notes after them."], "sort": "exchange of its NMe₂ with the face's O–H", "lengths_at_its_top_Å": {"O–H, parting": 1.2, "H–N, forming": 1.31, "Hf–O, forming": 2.29}, "reaction_energy_with_the_by_product_in_the_gas_eV": {"r²SCAN+rVV10": -1.08, "rev-vdW-DF2": -1.03, "optB88-vdW": -1.39, "HSE06-D3(BJ)": -1.25, "ωB97M-V": -1.24, "spread": "0.36 eV (33%)"}, "desorption_barrier_of_the_by_product_eV": {"r²SCAN+rVV10": 0.64, "rev-vdW-DF2": 0.41, "optB88-vdW": 0.56, "HSE06-D3(BJ)": 0.48, "ωB97M-V": 0.76, "spread": "0.35 eV (55%)"}, "vibrations": "calculated and estimated", "log10_prefactor_per_second_at_250_C": 9.0, "notes_on_the_results": {"doubts": ["Its saddle wasn't followed down to the reactants and the products.", "The search met a form of the layer that lies 0.29 eV below the one that it was given, and its energies count from that.", "Other bonds changed too, or an inhibitor was pushed up, and the energies include that."]}}, "other_reactions": [{"doubts": ["Its top is a structure with a sum of its reacting bonds' lengths held where, in DFT's own scan along that, the force on its spring changed sign.", "Some of these results are doubtful; see the notes after them."], "r²SCAN+rVV10": {"reaction_energy_with_the_by_product_in_the_gas_eV": -0.09}, "notes_on_the_results": {"doubts": ["Its top is a constrained structure, and no saddle.", "The search met a form of the layer that lies 0.29 eV below the one that it was given, and its energies count from that.", "Other bonds changed too, or an inhibitor was pushed up, and the energies include that."]}}], "notes_on_the_results": {"doubts": ["The search met a form of the layer that lies 0.29 eV below the one that it was given, and its energies count from that."]}}}, "comparison": {"about": "These are calculated steps on ideal slabs, and no forecast of whether or where a film grows, even where the methods agree. A rule that we built on such steps called 22 of 50 published cases of selective deposition rightly (44%), where always saying “no selectivity” gets 25. What follows comes from the same states as the rates above. The precursor's uptake is how often an empty site gains it for at least a second. Where the bound molecule stays that long, every collision is assumed to count, less any that a calculated saddle before that state turns back. Otherwise it's the collisions times the chance of its likeliest reaction that leaves its central atom there. It has a range where a product can fall back or carry that atom off, or where the whole molecule, if it ignored its neighbours, would fill most sites but leaves within a second, as the further step that uses that state up takes a second or no time. Where r²SCAN+rVV10 has a by-product leave within that second, its calculated exit is the further step, and gives no range. By our own criterion the inhibitor stays where a lone molecule takes the layer's form within 100 s at 100 Pa, and then can't return to the gas within a second. A form that loses an H to a metal, or an acidic one to a bare metallic nitride's N or a metal's adsorbed O (whose hop to the metal is assumed), stays instead unless it's over 0.2 eV uphill in free energy, with that H adsorbed or gone as H₂ at 0.1 Pa, and always where we lack the H's energy. The layer is then taken to be complete, unless heat removes one of its molecules, or takes one over the top of a scission on a metal (other than a β hydrogen's), within a second, which may only thin it, and the precursor then has no rate. Nor has it where a form that wouldn't last crosses such a top, or loses one of two fragments other than H, sooner than it returns to the gas. Otherwise, where no form stays the surface is taken to be clean, though a few molecules may still break there, and where only another form does, whose layer wasn't calculated, the precursor has no rate. A layer is full by our own cut-off on what a further molecule gains, and a missing molecule's site is as it was before the inhibitor came. Further bonds, cross-links and reactions of a molecule's leftover ligands are left out, and only a few sorts of loss were searched. A form that has given off a by-product is assumed not to return, though on a hydroxylated oxide it might, by taking a neighbouring OH's proton.", "the_inhibitor's_fate": {"Ru(0001)": {"note": "These leave out a possible way of decomposing, which wasn't searched.", "r²SCAN+rVV10": ["thins or decomposes", "thins or decomposes", "thins or decomposes"], "rev-vdW-DF2": ["thins or decomposes", "thins or decomposes", "thins or decomposes"], "optB88-vdW": ["thins or decomposes", "thins or decomposes", "thins or decomposes"]}, "HfO₂": {"r²SCAN+rVV10": ["stays in another form", "thins or decomposes", "thins or decomposes"], "rev-vdW-DF2": ["reacts too slowly to stay", "thins or decomposes", "thins or decomposes"], "optB88-vdW": ["stays in another form", "thins or decomposes", "thins or decomposes"], "HSE06-D3(BJ)": ["stays in another form", "thins or decomposes", "thins or decomposes"], "ωB97M-V": ["stays in another form", "thins or decomposes", "thins or decomposes"]}}, "log10_of_the_precursor's_uptake_on_Ru(0001)_over_that_on_HfO₂": {"without the inhibitor": {"r²SCAN+rVV10": [0.0, 0.0, 0.0], "rev-vdW-DF2": [0.0, 0.0, 0.3], "optB88-vdW": [0.0, 0.0, 0.0], "spread": [0.0, 0.0, 0.3]}}, "at_250_C": {"without the inhibitor": "By r²SCAN+rVV10, on Ru(0001) the precursor binds by 3.5 eV and stays, and is assumed to be taken up at every collision, which is an upper limit, as any barrier on its way in is left out. On HfO₂ the precursor is taken up by reacting (O–H* + HfCp(NMe₂)₃ → O–Hf(C₅H₅)(NMe₂)₂* + HNMe₂), at about 10^4 s⁻¹. Its calculated uptake is within tenfold on the two by all 3 methods. It's over 1 s⁻¹ on both by all 3 methods."}}, "run_times": {"about": "Measured hours of all the calculations that this pair draws on, most of which other records share. A card is a GPU.", "programs": ["dft", "dft", "PET-MAD-S 1.6.0", "dft-python", "simple-dftd3 1.7"], "r²SCAN+rVV10": {"core_hours": 5339.66, "card_hours": 0.13}, "rev-vdW-DF2": {"core_hours": 406.04}, "optB88-vdW": {"core_hours": 443.79}, "HSE06-D3(BJ)": {"core_hours": 383.34, "card_hours": 0.1}, "ωB97M-V": {"core_hours": 1195.85, "card_hours": 0.25}, "searches, and other runs": {"core_hours": 1762.77, "card_hours": 0.5}}}